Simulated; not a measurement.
{"formula": "Ca2Fe(PO4)2·4H2O", "space_group": "P-1", "property": "dielectric response", "method": {"name": "r²SCAN+U (U = 2.5 eV on Fe) finite displacements for the vibrations and the Born charges, by forces and Berry phases, and HSE06 perturbation theory for the electronic permittivity, at 0 K, in its magnetic order", "program": "dft", "known_error": "In our tests of this method on magnetic insulators in which HSE06 gave a value, most of them with a U, the electronic permittivity was typically 5% from the measured one (12 crystals, whose mean errors reached 10%), and the static one typically 7% (15, many measured at room temperature, whose mean errors reached 21%), but no tested crystal was molecular or hydrogen-bonded."}, "notes": ["Perturbation theory here doesn't take r²SCAN with spin, so the electronic permittivity is HSE06's, on the same structure.", "Any group that turns in the real crystal, and would add to the static permittivity, is held here in one orientation.", "The indices and the reflectance, at normal incidence, hold well below the gap and above the vibrations, and the polarisability is by Clausius and Mossotti's relation. A single permittivity is a mean over directions, and the single index and the reflectance follow from the mean electronic permittivity. The principal indices are listed lowest first, and the birefringence is their spread.", "Tensors have x along a and y in the plane of a and b, and a Born tensor is that of the atom at its site's listed position, with a row for each direction of the field. An element's sites are numbered in the structure's order.", "The listed frequencies are harmonic, at Γ and transverse, with each degenerate set given once. Stability away from Γ wasn't calculated.", "The remaining notes are on the crystal's structure and ground state.", "In our tests on oxides, the gap in r²SCAN with a U missed measured ones by 0.5 eV on average, and was about as often too wide as too narrow.", "r²SCAN+U can choose the wrong magnetic order, or give one to a crystal that really has none."], "caution": "Some of these results are doubtful; see the notes after them.", "values": {"static_permittivity": 6.86, "electronic_permittivity": 2.61, "ionic_permittivity": 4.24, "refractive_index": 1.62, "principal_refractive_indices": [1.598, 1.611, 1.64], "birefringence": 0.041, "reflectance_below_the_gap": 0.056, "electronic_polarisability_Å3_per_formula_unit": 19.5, "static_permittivity_tensor": [[6.88, 0.96, 0.25], [0.96, 7.41, -0.02], [0.25, -0.02, 6.28]], "electronic_permittivity_tensor": [[2.57, 0.02, -0.02], [0.02, 2.67, -0.03], [-0.02, -0.03, 2.6]], "born_charges_e": [{"site": "Ca", "mean": 2.44, "tensor": [[2.55, -0.06, 0.03], [-0.09, 2.24, 0.21], [0.08, 0.19, 2.54]]}, {"site": "Fe", "mean": 2.23, "tensor": [[1.99, 0.33, -0.12], [0.09, 2.47, -0.29], [-0.1, -0.4, 2.22]]}, {"site": "H1", "mean": 0.69, "tensor": [[0.38, 0.04, -0.13], [0.11, 0.45, -0.38], [-0.24, -0.29, 1.26]]}, {"site": "H2", "mean": 0.75, "tensor": [[0.77, 0.49, 0.21], [0.69, 1.08, 0.4], [0.19, 0.28, 0.4]]}, {"site": "H3", "mean": 0.73, "tensor": [[0.37, 0.18, -0.15], [0.2, 1.3, -0.59], [-0.13, -0.44, 0.51]]}, {"site": "H4", "mean": 0.63, "tensor": [[0.67, -0.45, -0.08], [-0.37, 0.87, 0.17], [-0.03, 0.08, 0.34]]}, {"site": "P", "mean": 3.33, "tensor": [[3.39, 0.08, -0.01], [-0.01, 3.34, 0], [-0.08, 0.06, 3.25]]}, {"site": "O1", "mean": -1.76, "tensor": [[-1.85, -0.26, 0.55], [-0.23, -1.75, 0.41], [0.52, 0.39, -1.67]]}, {"site": "O2", "mean": -1.78, "tensor": [[-1.48, -0.06, 0], [-0.04, -2.25, 0.35], [-0.07, 0.41, -1.61]]}, {"site": "O3", "mean": -1.25, "tensor": [[-1.17, 0.09, -0.07], [0.06, -1.23, 0.1], [-0.01, 0.1, -1.34]]}, {"site": "O4", "mean": -1.41, "tensor": [[-1.31, -0.12, 0.14], [-0.25, -1.89, 0.02], [0.16, -0.03, -1.03]]}, {"site": "O5", "mean": -1.73, "tensor": [[-1.14, -0.09, 0.02], [-0.05, -1.99, -0.4], [0, -0.44, -2.06]]}, {"site": "O6", "mean": -1.76, "tensor": [[-2.16, -0.01, -0.43], [-0.04, -1.41, -0.14], [-0.35, -0.12, -1.7]]}], "infrared_active_frequencies_cm-1": [131, 141, 168, 175, 185, 206, 229, 242, 248, 284, 295, 306, 318, 344, 367, 438, 484, 528, 556, 597, 676, 820, 891, 925, 953, 966, 1006, 1038, 1074, 1094, 1664, 1685, 2905, 3008, 3194, 3304], "permittivity_that_each_adds": [0.02, 0.21, 0.64, 0.48, 0.02, 0.19, 0.17, 0.11, 0.38, 0.29, 0.16, 0.29, 0.03, 0.03, 0.27, 0.0, 0.01, 0.12, 0.06, 0.07, 0.04, 0.05, 0.03, 0.01, 0.11, 0.02, 0.11, 0.12, 0.01, 0.06, 0.0, 0.01, 0.06, 0.02, 0.03, 0.02], "other_optical_frequencies_cm-1": [102, 113, 151, 157, 175, 186, 208, 226, 240, 251, 270, 296, 303, 344, 361, 431, 444, 541, 576, 619, 704, 830, 849, 930, 965, 974, 1013, 1058, 1071, 1087, 1655, 1716, 2901, 3005, 3185, 3304], "highest_polar_longitudinal_frequency_cm-1": 3346}, "measured": ["Measured: refractive index 1.613 (anapaite, at 589 nm, single listed index)."], "structure": {"cell": {"a": 5.889, "b": 6.42, "c": 6.829, "alpha": 70.37, "beta": 78.31, "gamma": 75.53}, "sites": [["Ca", "2i", 0.294, 0.3395, 0.2098], ["Fe", "1a", 0, 0, 0], ["H", "2i", 0.1795, 0.8574, 0.3761], ["H", "2i", 0.2335, 0.8275, 0.7097], ["H", "2i", 0.3225, 0.0572, 0.6758], ["H", "2i", 0.3739, 0.8353, 0.1937], ["P", "2i", 0.2267, 0.4367, 0.717], ["O", "2i", 0.0224, 0.3307, 0.873], ["O", "2i", 0.1141, 0.6874, 0.6248], ["O", "2i", 0.2396, 0.9472, 0.2337], ["O", "2i", 0.3105, 0.9044, 0.7771], ["O", "2i", 0.32, 0.3167, 0.5497], ["O", "2i", 0.4255, 0.4086, 0.847]], "relaxed_in": "r²SCAN+U (U = 2.5 eV on Fe)", "starting_structure": "a measured one from the Crystallography Open Database"}, "ground_state": {"method": "r²SCAN+U", "program": "dft", "energy_above_hull_meV_per_atom": 0, "magnetic_order": "ferromagnetic", "kind_of_order_is_decided_in_this_method": false}, "notes_on_the_results": {"notes": ["Of the 4.24 that the ions add to the mean permittivity, 0.64 comes from the vibration at 168 cm⁻¹ (kinetic energy 51% Ca, 29% O and 11% Fe), 0.48 from that at 175 cm⁻¹ (69% O and 22% Fe) and 0.38 from that at 248 cm⁻¹ (53% O, 26% Ca and 16% Fe). The lowest vibration that adds 0.1 or more is at 141 cm⁻¹ (41% O, 40% Fe and 13% Ca), and adds 0.21. The polar vibrations' mean frequency, weighted by what each adds and taken over inverse squares, is 233 cm⁻¹.", "The lowest optical vibration's kinetic energy is 52% O, 33% Ca and 13% P, and the highest one's 95% H.", "A proton lies in a short hydrogen bond, which harmonic vibrations describe poorly.", "The structure's symmetry forbids piezoelectricity.", "For comparison, the crystal was relaxed again and calculated wholly in PBEsol, with a U of 3.5 eV on Fe. Its volume there is 1.3% smaller. Its gap on the k-mesh is then 3.56 eV. That gives a mean electronic permittivity of 2.89 and a static one of 7.65, with the lowest vibration at 101 cm⁻¹. That relaxation, and any run in PBEsol with phonons or Berry phases, count in this record's times, but not in its values.", "The remaining notes are on the crystal's structure and ground state.", "The magnetic order is undecided, since the lowest states are too close to rank with confidence."]}, "run_times": {"this_property": ["r²SCAN+U finite-difference Γ-point phonons with their ground state (25 atoms, 45 k-points, spin-polarised): 20 min on 16 vCPUs (Intel Xeon).", "r²SCAN+U single point with Berry-phase polarisation, 76 runs (25 atoms, 4×4×4 k-mesh, spin-polarised): 12 to 65 s each on 16 vCPUs, summing to 31 min.", "HSE06 single point (25 atoms, 12 k-points, spin-polarised): 72 s on 16 vCPUs (AMD EPYC).", "HSE06 DFPT permittivity and Born charges with their ground state (25 atoms, 12 k-points, further k-points of its own for the field's response, spin-polarised): 5.2 min on 16 vCPUs (Intel Xeon).", "PBEsol+U single point, 3 runs (25 atoms, spin-polarised): from 6 s (45 k-points) to 25 s (175 k-points) on 16 vCPUs, summing to 40 s.", "PBEsol+U search for the lowest filling of the orbitals (25 atoms, 12 k-points, spin-polarised, light settings): 18 s on 4 vCPUs (Intel Xeon).", "PBEsol+U relaxation (25 atoms, 45 k-points, spin-polarised, 6 steps): 23 s on 16 vCPUs (Intel Xeon).", "PBEsol+U single point with band energies, 3 runs (25 atoms, 175 k-points, spin-polarised): from 32 s (bands at 30 k-points) to 67 s (bands at 38 k-points) on 16 vCPUs (Intel Xeon), summing to 2.2 min.", "PBEsol+U DFPT Γ-point phonons, permittivity and Born charges with their ground state (25 atoms, 45 k-points, spin-polarised): 24 min on 16 vCPUs (Intel Xeon).", "Together these used 23 vCPU-hours."]}}